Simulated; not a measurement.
{"formula": "CeB2C", "space_group": "R-3m", "property": "phonon-limited electrical resistivity", "method": {"name": "An attempt at harmonic phonons and their coupling to the electrons by linear response in r²SCAN, without spin–orbit coupling, and then at the Boltzmann equation, whose result our own script scales to the converged plasma energy", "program": "dft", "known_error": "In our tests it gave 0.35 to 1.6 times the measured resistivities of 37 compounds, and typically 0.85 times, but no crystal in those tests has f electrons among its bands."}, "notes": ["r²SCAN treats the f electrons of Ce as ordinary band electrons, which is wrong where they are nearly localised. Their repulsion, which is left out, makes them heavier and scatters the carriers, so the real resistivity may be several times higher. Spin–orbit coupling is left out, which may matter with Ce.", "The remaining notes are on the crystal's structure and ground state.", "r²SCAN leaves the 4f electron of trivalent Ce at the Fermi level, which can make an insulator a metal. A partly filled 4f shell has several states in r²SCAN, and a calculation can end in one that is up to 0.1 eV per atom above the lowest.", "r²SCAN can give a metal moments that are too large, or that the real one lacks, and can choose the wrong order."], "caution": "Some of these results are doubtful; see the notes after them.", "values": {"resistivity_300K_microohm_cm": null}, "structure": {"cell": {"a": 6.617, "c": 11.304}, "sites": [["Ce", "3a", 0, 0, 0], ["Ce", "6c", 0, 0, 0.3126], ["B", "18g", 0.2754, 0, 0.5], ["C", "9d", 0.5, 0, 0.5]], "relaxed_in": "r²SCAN", "starting_structure": "a measured one from the Crystallography Open Database"}, "ground_state": {"method": "r²SCAN", "program": "dft", "energy_above_hull_meV_per_atom": 0, "magnetic_order": "antiferromagnetic"}, "notes_on_the_results": {"notes": ["No value is given. The ground state has moments, which a run in PBEsol didn't keep, and this calculation is of the crystal without them.", "The run's numbers follow all the same. They may be far off.", "The DFT code relaxed the crystal again in r²SCAN, where its volume is 0.4% smaller. Linear response gave its harmonic phonons and their coupling to the electrons, on a mesh that stands for a supercell 11 Å wide. The electrons' smearing of 0.4 eV, with which the phonons were calculated, can hide a weak charge-density wave. For the sums over the Fermi surface, the phonons and their coupling were interpolated onto a much denser mesh.", "By the Boltzmann equation, phonons give a perfect crystal 21.6 μΩ cm at 300 K, as the inverse of its mean conductivity. It is 18.2 in the plane of a and b, and 34.9 along c.", "Carriers, in r²SCAN: a plasma energy of 2.30 eV, 0.41 states per eV per atom at the Fermi level, and a root mean square speed of 0.24 × 10⁶ m/s. The plasma energy is a root mean square over directions. It is 2.49 in the plane of a and b, and 1.85 along c. The density of states is averaged over much less than 0.1 eV, and a mean over that range differs from it.", "Scattering: λ = 0.10, and λ_tr = 0.10 with each collision counted by how much it turns the current. Half of λ_tr comes from phonons under 41.5 meV. The lifetime, by Drude's formula, is 42.8 fs.", "In μΩ cm, the resistivity is 1207 λ_tr over the square of the plasma energy in eV, times 0.78 for how fully 300 K excites the phonons, and times 1.17 for the rest: the current favours the states that scatter least, and the bands change within kT of the Fermi level. With only the temperature and the phonons' excitation changed, as in Ziman's formula, it rises by 0.469% per K at 300 K, and falls to 1.69 μΩ cm at 77 K, where that formula errs high. Half of the resistivity at 77 K comes from phonons under 16.0 meV.", "The mean free path, weighted by the current, is 12.4 nm. A square wire 8 nm wide along a, the best of three directions at right angles, would have 44.3 μΩ cm, if its walls scatter every electron diffusely. Wires in other directions may differ: in our two tests on cubic metals, they gave up to 7% more in NiAl, and about twice as much in ReO₃.", "By Drude's formula, the resistivity is scaled from the plasma energy on the Fermi surface's mesh to the converged one. The mean free path isn't scaled, and its change with the mesh isn't given. With an eighth of the points on the mesh for the Fermi surface, the resistivity comes out within 1%, and changes by up to 2% along single directions, and the wire's differs by under 1%. The density of states on the mesh for the Fermi surface is 9% below the converged one, so λ is probably about as much too low. The figure that is given for the states at the Fermi level is the converged one, and not the mesh's. There were 2 runs, in which the phonons' mesh, the k-points and the Fermi surface's mesh stood for supercells of the following widths. At 11, 34 and 90 Å, the Fermi surface wasn't well resolved, and λ was 0.10. The run at 11, 34 and 135 Å gave this result. The phonons' own mesh wasn't refined. The phonons were calculated directly at none of the wavevectors that would double the primitive cell, so an instability there could be missed.", "The remaining notes are on the crystal's structure and ground state.", "Learned potentials relaxed some other structures of this formula and put them higher, and DFT didn't calculate them, so one may still be lower."]}, "run_times": {"this_property": ["r²SCAN single point, 2 runs (12 atoms): 6 s (72 k-points) and 16 s (9×9×9 k-mesh) on 4 vCPUs (Intel Xeon 6975P-C).", "r²SCAN relaxation (12 atoms, 7×7×7 k-mesh, 5 steps): 25 s on 4 vCPUs (Intel Xeon Platinum 8375C).", "r²SCAN DFPT electron–phonon coupling with its ground state, Boltzmann resistivity and Eliashberg equations, 2 runs (12 atoms, 243 k-points, 9-point q-mesh): 2.6 h (4,608-point fine k- and q-mesh) and 5.1 h (15,552-point fine k- and q-mesh) on 60 vCPUs (Intel Xeon).", "Together these used 462 vCPU-hours."]}}